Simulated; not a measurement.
{"series": "F at the O vacancy of amorphous SiO₂ in a stack of SiO₂ on the polar faces of GaN, by its depth at interface 1, the Ga face, (0001), of GaN under SiO₂", "what_changes": "its depth, and with it the local bonds and strain, which differ from site to site", "about": "These values are gathered from the members' own records, and the series may have further members that aren't given here. A pair of members is compared in the methods that have both. The methods disagree on it if two put it in opposite orders, each by more than any stated margin, and it's otherwise too close to tell if one is within that margin. Signs are counted likewise. A percentage is null where the mean size is within the margin. Agreement between methods doesn't show that they're right.", "quantities": [{"quantity": "the binding energy against the free atoms or radicals, in eV, with the Fermi level at mid-gap in GaN", "methods_and_checks": ["Plane-wave PAW DFT, with waves that fade out about a cutoff of 510 eV and end at 561, the one k-point (¼, ¼, ¼) and 0.01 eV of Gaussian smearing. The meta-GGA r²SCAN and the screened hybrid HSE06 each relaxed all the atoms, at a fixed lattice. The learned potential PET-MAD proposed the forms. Each defect is in its lowest held charge, and a group such as OH is whole unless a note says otherwise. A layer's band edges are calculated apart, in the same functional on a k-mesh, and lined up by the potential at its inner atoms. They are the bulk material's, and lack a thin layer's confinement, though a monolayer's are those of the lone sheet. A crystal's have r²SCAN's shift from spin–orbit coupling, which nothing else has, and a glass's lie in the tails of its bands. Against 10 measured activation energies of H₂'s reaction with dangling bonds and of the H's loss, with zero-point terms, HSE06 was 0.35 eV off on average (16% of their size). That missed our marks, but beat predicting no change between like cases. The others' mean misses were: HISS 0.36 eV (17%), r²SCAN 0.39 eV (18%). At the Si and Ge of a channel, its barriers counted from H₂ in the gas were on average 0.33 eV too low (21%), and its energies to free an H atom 0.48 eV too high (18%). Some of the measured barriers count from H₂ dissolved in the oxide, which could move that first error by 0.1 eV (6%) either way. Those are all in Si, SiGe, SiC or SiO₂, and no other material's, passivant's or step's energy was checked. r²SCAN's anharmonic X–H stretches were on average 2.6% from 12 measured ones, some of them on free surfaces. That failed our check, as it did no better between like cases than predicting no change. Against 10 measured levels of dangling bonds at Si and SiC under SiO₂, HSE06 was 0.58 eV off on average (28% of the gap). That failed our check, as it did no better between like cases than predicting no change. On Si its +1/0 levels were on average 0.31 eV too low (28%), and its 0/−1 levels 0.13 eV too high (12%). On SiC those of a C adatom over a second-layer C, which may not be the measured centre, were 2.01 eV too high (62%). On the hollow site, which was tried afterwards, its +1/0 level was 0.43 eV too low (13%), and its 0/−1 level 0.92 eV too high (28%). Against 46 measured levels of main-group defects in bulk crystals, placed in the middle of such stacks' channels, HSE06 gave a value for 43, and was 0.13 eV off on average (7% of the gap). That missed our marks, but beat predicting no change between like cases. Against 24 measured levels of transition metals placed likewise, HSE06 was 0.18 eV off on average (13% of the gap). That passed our check. Against 9 measured levels in insulators, which are less surely assigned, HSE06 gave a value for 7, and was 0.54 eV off on average (8% of the insulator's calculated gap), mostly too low. That missed our marks, but beat predicting no change between like cases. Against 36 measured valence offsets at insulators, HSE06 was 0.73 eV off on average (36% of their size), mostly too low. That missed our marks, but beat predicting no change between like cases. HSE06's isotropic hyperfine couplings were a median of 22% from 9 measured ones. That missed our marks, but beat predicting no change between like cases. For SiO₂ on the polar faces of GaN, the HSE06 barrier for holes from GaN into amorphous SiO₂, at its (0001) face, is 1.16 eV (53%) under the median of 4 laboratories' measurements, which span 1.4 eV. For SiO₂ on the polar faces of GaN, the HSE06 barrier for holes from GaN into amorphous SiO₂, at its (000-1) face, is 1.60 eV (60%) under the median of 2 laboratories' measurements, which span 1.1 eV. For SiO₂ on the polar faces of GaN, the HSE06 barrier for electrons from GaN into amorphous SiO₂, at its (0001) face, is 0.31 eV (11%) over one laboratory's measurement. For SiO₂ on the polar faces of GaN, the HSE06 barrier for electrons from GaN into amorphous SiO₂, at its (000-1) face, is 1.10 eV (52%) over one laboratory's measurement."], "members": [{"member": "at a depth of 0.7 Å (O153, which was bonded to two Ga and one Si)", "note": "At mid-gap HSE06 has the charge +2 when bare, and +1 with the passivant. Bare: In HSE06 these atoms have left their sites in the clean stack, by up to 2.9 Å: in charge −2, O243. The energies and levels of such a charge include that rearrangement.", "HSE06": 6.2, "HISS": 6.38, "r²SCAN": 6.56}, {"member": "at a depth of 1.2 Å (O241, which was bonded to one Ga and one Si)", "note": "At mid-gap HSE06 has the charge +2 when bare, and +1 with the passivant. With the passivant: In HSE06 these atoms have left their sites in the clean stack, by up to 1.7 Å: in charge −1, O153, Si204 and O243. The energies and levels of such a charge include that rearrangement.", "HSE06": 5.48, "HISS": 5.57, "r²SCAN": 5.94}, {"member": "at a depth of 2.5 Å (O263, which was bonded to two Si)", "note": "At mid-gap HSE06 has the charge +2 when bare, and +1 with the passivant. In HSE06's charge −1 the passivant has left the defect's own atoms, and bonds to Ga144. Bare: In HSE06's charge +2 one of the stack's own H atoms has left its bond (Ga141–H155), which makes another defect. Its energy and levels include that reaction.", "HSE06": 6.07, "HISS": 6.36, "r²SCAN": 6.29}, {"member": "at a depth of 5.8 Å (O218, which was bonded to two Si)", "note": "At mid-gap HSE06 has the charge +2 when bare, and +1 with the passivant. Bare: In HSE06's charge +1 the stack has rebonded well beyond the defect, and an atom over 5 Å away has moved by over 1 Å. Its energy and levels include that rearrangement.", "HISS": 6.25, "r²SCAN": 6.2}]}, {"quantity": "the energy that passivation takes up, in eV, with atoms exchanged with their elements and the Fermi level at mid-gap in GaN", "methods_and_checks": ["Plane-wave PAW DFT, with waves that fade out about a cutoff of 510 eV and end at 561, the one k-point (¼, ¼, ¼) and 0.01 eV of Gaussian smearing. The meta-GGA r²SCAN and the screened hybrid HSE06 each relaxed all the atoms, at a fixed lattice. The learned potential PET-MAD proposed the forms. Each defect is in its lowest held charge, and a group such as OH is whole unless a note says otherwise. A layer's band edges are calculated apart, in the same functional on a k-mesh, and lined up by the potential at its inner atoms. They are the bulk material's, and lack a thin layer's confinement, though a monolayer's are those of the lone sheet. A crystal's have r²SCAN's shift from spin–orbit coupling, which nothing else has, and a glass's lie in the tails of its bands. Against 10 measured activation energies of H₂'s reaction with dangling bonds and of the H's loss, with zero-point terms, HSE06 was 0.35 eV off on average (16% of their size). That missed our marks, but beat predicting no change between like cases. The others' mean misses were: HISS 0.36 eV (17%), r²SCAN 0.39 eV (18%). At the Si and Ge of a channel, its barriers counted from H₂ in the gas were on average 0.33 eV too low (21%), and its energies to free an H atom 0.48 eV too high (18%). Some of the measured barriers count from H₂ dissolved in the oxide, which could move that first error by 0.1 eV (6%) either way. Those are all in Si, SiGe, SiC or SiO₂, and no other material's, passivant's or step's energy was checked. r²SCAN's anharmonic X–H stretches were on average 2.6% from 12 measured ones, some of them on free surfaces. That failed our check, as it did no better between like cases than predicting no change. Against 10 measured levels of dangling bonds at Si and SiC under SiO₂, HSE06 was 0.58 eV off on average (28% of the gap). That failed our check, as it did no better between like cases than predicting no change. On Si its +1/0 levels were on average 0.31 eV too low (28%), and its 0/−1 levels 0.13 eV too high (12%). On SiC those of a C adatom over a second-layer C, which may not be the measured centre, were 2.01 eV too high (62%). On the hollow site, which was tried afterwards, its +1/0 level was 0.43 eV too low (13%), and its 0/−1 level 0.92 eV too high (28%). Against 46 measured levels of main-group defects in bulk crystals, placed in the middle of such stacks' channels, HSE06 gave a value for 43, and was 0.13 eV off on average (7% of the gap). That missed our marks, but beat predicting no change between like cases. Against 24 measured levels of transition metals placed likewise, HSE06 was 0.18 eV off on average (13% of the gap). That passed our check. Against 9 measured levels in insulators, which are less surely assigned, HSE06 gave a value for 7, and was 0.54 eV off on average (8% of the insulator's calculated gap), mostly too low. That missed our marks, but beat predicting no change between like cases. Against 36 measured valence offsets at insulators, HSE06 was 0.73 eV off on average (36% of their size), mostly too low. That missed our marks, but beat predicting no change between like cases. HSE06's isotropic hyperfine couplings were a median of 22% from 9 measured ones. That missed our marks, but beat predicting no change between like cases. For SiO₂ on the polar faces of GaN, the HSE06 barrier for holes from GaN into amorphous SiO₂, at its (0001) face, is 1.16 eV (53%) under the median of 4 laboratories' measurements, which span 1.4 eV. For SiO₂ on the polar faces of GaN, the HSE06 barrier for holes from GaN into amorphous SiO₂, at its (000-1) face, is 1.60 eV (60%) under the median of 2 laboratories' measurements, which span 1.1 eV. For SiO₂ on the polar faces of GaN, the HSE06 barrier for electrons from GaN into amorphous SiO₂, at its (0001) face, is 0.31 eV (11%) over one laboratory's measurement. For SiO₂ on the polar faces of GaN, the HSE06 barrier for electrons from GaN into amorphous SiO₂, at its (000-1) face, is 1.10 eV (52%) over one laboratory's measurement."], "members": [{"member": "at a depth of 0.7 Å (O153, which was bonded to two Ga and one Si)", "note": "At mid-gap HSE06 has the charge +2 when bare, and +1 with the passivant. Bare: In HSE06 these atoms have left their sites in the clean stack, by up to 2.9 Å: in charge −2, O243. The energies and levels of such a charge include that rearrangement.", "HSE06": -5.43, "HISS": -5.73, "r²SCAN": -5.71}, {"member": "at a depth of 1.2 Å (O241, which was bonded to one Ga and one Si)", "note": "At mid-gap HSE06 has the charge +2 when bare, and +1 with the passivant. With the passivant: In HSE06 these atoms have left their sites in the clean stack, by up to 1.7 Å: in charge −1, O153, Si204 and O243. The energies and levels of such a charge include that rearrangement.", "HSE06": -4.7, "HISS": -4.92, "r²SCAN": -5.08}, {"member": "at a depth of 2.5 Å (O263, which was bonded to two Si)", "note": "At mid-gap HSE06 has the charge +2 when bare, and +1 with the passivant. In HSE06's charge −1 the passivant has left the defect's own atoms, and bonds to Ga144. Bare: In HSE06's charge +2 one of the stack's own H atoms has left its bond (Ga141–H155), which makes another defect. Its energy and levels include that reaction.", "HSE06": -5.29, "HISS": -5.71, "r²SCAN": -5.44}, {"member": "at a depth of 5.8 Å (O218, which was bonded to two Si)", "note": "At mid-gap HSE06 has the charge +2 when bare, and +1 with the passivant. Bare: In HSE06's charge +1 the stack has rebonded well beyond the defect, and an atom over 5 Å away has moved by over 1 Å. Its energy and levels include that rearrangement."}]}, {"quantity": "the level +1/0 with the passivant, in eV over the valence edge of GaN"}, {"quantity": "the level 0/−1 with the passivant, in eV over the valence edge of GaN"}, {"quantity": "the level +1/−1 with the passivant, in eV over the valence edge of GaN"}]}